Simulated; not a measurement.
{"formula": "Cs2KNpCl6", "space_group": "R-3m", "property": "refractive index and optical absorption", "method": {"name": "r²SCAN+rVV10 by independent particles, moved to HSE06's gap, without excitons, local fields, phonons or spin–orbit coupling", "program": "dft", "known_error": "We have no test on magnets, and in our tests on 54 other crystals with direct gaps over 1.2 eV, it missed the refractive index measured below the gap by 3% on average."}, "notes": ["In a magnet one shift for all transitions is crude, and those within an ion's own shell, which colour many such crystals, are missing. With Np, spin–orbit coupling could lower the edge by anything from almost nothing to about 1.2 eV, and no value from this spectrum is corrected for that. If p, d or f levels of Np form a band edge, spin–orbit coupling mixes them, which can brighten a weak or forbidden transition, though not one that parity forbids, and can shrink the spread between polarisations. r²SCAN+rVV10 misplaces the f levels of Np, so the transitions from or to them are unreliable.", "Spin–orbit coupling, which is left out, splits a partly filled f shell, and may change the gap and this spectrum markedly.", "The onsets share the error of HSE06's gap. We have no test on such magnets, and in our tests on four magnetic dioxides of actinides HSE06 missed the measured gap by 0.3 eV on average.", "The remaining notes are on the crystal's structure and ground state.", "A partly filled 5f shell has several states in r²SCAN, and a calculation can end in one that is up to 0.1 eV per atom above the lowest, with another gap and another ranking of the magnetic orders.", "The ground state's moments on neptunium are the spins alone, without the orbital moments that spin–orbit coupling brings. The real moments on neptunium, and their order, may be quite different, or they may vanish.", "r²SCAN puts the filled 5f levels of neptunium too high and the empty ones too low, so the real gap may be much wider than r²SCAN's, as it was by 1.5 to 2 eV in our tests of three dioxides.", "r²SCAN+rVV10 can choose the wrong magnetic order, or give one to a crystal that really has none."], "caution": "The crystal's structure or ground state is in some doubt; see the notes after the results.", "structure": {"cell": {"a": 7.962, "c": 19.593}, "sites": [["Cs", "6c", 0, 0, 0.2565], ["K", "3a", 0, 0, 0], ["Np", "3b", 0, 0, 0.5], ["Cl", "18h", 0.158, 0.842, 0.5825]], "relaxed_in": "r²SCAN+rVV10", "starting_structure": "a calculated one from the Open Quantum Materials Database"}, "values": {"refractive_index_at_long_wavelengths": 1.6, "electronic_permittivity": 2.57, "refractive_index_at_589_nm": 1.62, "refractive_index_at_589_nm_by_polarisation": {"across c": 1.61, "along c": 1.64}, "birefringence_at_long_wavelengths": 0.022, "birefringence_at_589_nm": 0.027, "abbe_number": 43, "onset_of_direct_absorption_at_1_per_μm_eV": 4.63, "onset_above_band_gap_eV": 0.96, "onset_of_direct_absorption_at_10_per_μm_eV": 4.88, "direct_absorption_at_589_nm_per_μm": 0, "efficiency_of_an_ideal_solar_cell_0.5_μm_thick_by_direct_absorption_percent": 0.0}, "ground_state": {"method": "r²SCAN+rVV10", "program": "dft", "energy_above_hull_meV_per_atom": 38, "magnetic_order": "ferromagnetic", "kind_of_order_is_decided_in_this_method": false}, "notes_on_the_results": {"notes": ["Every transition is moved up by 1.81 eV, which makes the least direct gap 3.67 eV, as in HSE06. That is also its band gap.", "The transition across r²SCAN+rVV10's least direct gap, at Γ, is forbidden or nearly so: its Kane energy 2|p|²/m is under 0.01 eV. No transition at that point up to 3.0 eV higher has a mean Kane energy of 1 eV.", "Direct absorption that is under 1 per μm, but can still matter in a thick piece, begins at the least direct gap of 3.67 eV.", "Some polarisation reaches 1 per μm at 4.56 eV, and at 4.76 eV all of them do, a spread of 0.20 eV. By axis, it is first reached at 4.76 eV across c and 4.56 eV along c.", "Up to 11 eV, the mean ε₂, smoothed by 0.1 eV, has peaks of 0.94 at 5.1 eV, 0.37 at 7.2 eV, 3.5 at 8.9 eV and 2.8 at 9.9 eV.", "The remaining notes are on the crystal's structure and ground state.", "The magnetic order is undecided, since the lowest states are too close to rank with confidence. The spins lie 8.0 Å or more apart and hardly couple, so they would be paramagnetic at all but the lowest temperatures."]}, "run_times": {"this_property": ["HSE06 single point with band energies, 2 runs (10 atoms, 3×3×3 k-mesh, bands at 3 k-points, spin-polarised): 2.6 to 5.6 min each on 16 vCPUs (Intel Xeon).", "PBEsol+U single point, 3 runs (10 atoms, 2×2×2 k-mesh, spin-polarised): 15 to 56 s each on 4 vCPUs (Intel Xeon), summing to 95 s.", "PBEsol+U search for the lowest filling of the orbitals (10 atoms, 2×2×2 k-mesh, spin-polarised, light settings): 60 s on 4 vCPUs (Intel Xeon).", "r²SCAN+rVV10 single point with independent-particle optics, 2 runs (10 atoms, 128 k-points, spin-polarised): 44 s (1 k-point for the optics, 33 empty bands) and 98 s (74 empty bands, k·p interpolation between the k-points) on 16 vCPUs.", "Together these used 3.0 vCPU-hours."]}}